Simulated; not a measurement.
{"formula": "Ba8SrIn4N", "space_group": "I4/m", "property": "relaxed structure and formation energy", "method": {"name": "r²SCAN", "program": "dft", "known_error": "On alloys and other crystals with few anions or none in our tests, it missed measured formation enthalpies by 0.05 eV per atom and volumes by 1.5% on average. Its competing phases and elements may have used any of our builds. Put on one zero, their energies agreed within 0.13 meV per atom in nine of ten, but about one magnetic run in fifty ended in another state."}, "notes": ["A learned potential took the relaxation's first steps, and DFT finished it. No distortion of lower symmetry was looked for, except any that an order of spins or orbitals brings, so the crystal may be unstable against one.", "The hull is built from a list of measured and predicted phases of these elements, in the same method. Most of those were relaxed by a learned potential and then loosely by DFT, which in a few left the potential's cell as it was.", "The states at the Fermi level are averaged over about 0.1 eV.", "A label such as Ba1 counts that element's sites, in the structure's order.", "The formation energy is relative to bcc Ba, fcc Sr (ferromagnetic in r²SCAN, unlike the real metal; the moments lower that metal by about 8 meV per Sr atom), tetragonal In and N₂ molecules.", "Our list of phases has no other structure of this formula, so none was compared."], "caution": "Some of these results are doubtful; see the notes after them.", "structure": {"cell": {"a": 14.073, "c": 5.848}, "sites": [["Ba", "8h", 0.1132, 0.3592, 0], ["Ba", "8h", 0.3323, 0.5868, 0], ["Sr", "2a", 0, 0, 0], ["In", "8h", 0.1098, 0.7634, 0], ["N", "2b", 0, 0, 0.5]], "relaxed_in": "r²SCAN", "before_relaxation": {"source": "a calculated one, made by putting other elements into a structure from the Materials Project or the Crystallography Open Database and relaxing it with the learned potential PET-OMat", "space_group": "I4/m", "cell": {"a": 14.078, "c": 5.888}, "sites": [["Ba", "8h", 0.1112, 0.3639, 0], ["Ba", "8h", 0.3317, 0.5905, 0], ["Sr", "2a", 0, 0, 0], ["In", "8h", 0.1096, 0.7616, 0], ["N", "2b", 0, 0, 0.5]]}}, "values": {"formation_energy_eV_per_atom": -0.481, "energy_above_hull_meV_per_atom": 24, "cohesive_energy_eV_per_atom": 2.8, "band_gap_eV": 0.0, "states_at_fermi_level_per_eV_per_atom": 0.66, "unenhanced_sommerfeld_coefficient_mJ_per_K2_per_mol_of_atoms": 1.57, "density_g_per_cm3": 4.76, "volume_Å3_per_atom": 41.37, "magnetic_order": "antiferromagnetic", "kind_of_order_is_decided_in_this_method": true, "net_moment_μB_per_formula_unit": 0.0, "dimensions_of_bonding": 3, "is_polar": false, "nearest_neighbours_Å": {"Ba–N": 2.66, "Sr–N": 2.92, "Ba–In": 3.58}, "neighbours": {"Ba1": "4 In (1 at 3.58, 2 at 3.63 and 1 at 3.92 Å) and 8 Ba at 3.99 to 4.63 Å", "Ba2": "1 N at 2.66 Å, 5 In (2 at 3.70, 1 at 4.00 and 2 at 4.14 Å), 6 Ba at 3.76 to 4.45 Å and 2 Sr at 3.95 Å", "Sr": "2 N at 2.92 Å (180° apart) and 4 In at 3.67 Å", "In": "9 Ba at 3.58 to 4.14 Å and 1 Sr at 3.67 Å", "N": "4 Ba at 2.66 Å and 2 Sr at 2.92 Å [NBa₄Sr₂ octahedron, uneven bonds]"}, "lowest_mixture_of_other_formulas": [{"formula": "Ba28In11", "space_group": "Imm2", "share_of_atoms": 0.547, "formation_energy_eV_per_atom": -0.395, "structure_is_by_analogy": true}, {"formula": "Ba6In5N", "space_group": "R-3c", "share_of_atoms": 0.287, "formation_energy_eV_per_atom": -0.629, "structure_is_from": "the Materials Project"}, {"formula": "Sr2N", "space_group": "R-3m", "share_of_atoms": 0.107, "formation_energy_eV_per_atom": -0.683, "structure_is_from": "the Materials Project"}, {"formula": "Ba3InN", "space_group": "C2/m", "share_of_atoms": 0.059, "formation_energy_eV_per_atom": -0.602, "structure_is_from": "our own calculations"}], "energy_above_that_mixture_meV_per_atom": 24}, "notes_on_the_results": {"notes": ["Only some starts reach its moments, and DFT often gives such a metal moments that the real one lacks, so this one's may not be real."]}, "run_times": {"relaxation_and_ground_state": ["The learned potential PET-MAD, first guess at the structure, which DFT may not use (14 atoms): 13 s on 4 vCPUs (Intel Xeon).", "r²SCAN single point, 2 runs (14 atoms): 17 s (81 k-points, light settings) and 44 s (24 k-points, spin-polarised) on 4 vCPUs (AMD EPYC).", "r²SCAN single point, 13 runs (spin-polarised, light settings): from 16 s (14 atoms, 96 k-points) to 2.2 min (28 atoms, 48 k-points) on 16 vCPUs (AMD EPYC), summing to 10 min.", "r²SCAN relaxation, 4 runs (14 atoms): from 17 s (160 k-points, 4 steps) to 78 s (160 k-points, spin-polarised, 4 steps) on 16 vCPUs (AMD EPYC), summing to 3.9 min.", "r²SCAN single point with band energies (14 atoms, 160 k-points, bands at 138 k-points, spin-polarised): 76 s on 16 vCPUs (AMD EPYC).", "Together these used 4.1 vCPU-hours."]}}